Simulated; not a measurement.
{"formula": "Rb2Zn3(SeO3)4", "space_group": "P2_1/c", "property": "relaxed structure and ground state", "method": {"name": "revPBE+D3", "program": "dft", "in_general": "The crystal is relaxed with density functional theory in a plane-wave PAW code, using revPBE+D3, with spin. That is revPBE, a GGA functional, with the D3(BJ) correction for dispersion forces. DFT starts from a learned potential's guess (PET-MAD or PET-OMat) where that lies near the starting structure, and from the starting structure too where the guess goes far. A few collinear magnetic orders are tried wherever a moment survives, and the relaxation keeps the starting symmetry unless such an order lowers it. All this is at 0 K, for perfectly ordered crystals, without zero-point energy, spin–orbit coupling or a Hubbard U."}, "structure": {"cell": {"a": 14.228, "b": 7.184, "c": 14.584, "beta": 93.72}, "sites": [["Rb", "4e", -0.0029, 0.1321, 0.3398], ["Rb", "4e", 0.4972, 0.6584, 0.1643], ["Zn", "4e", 0.1087, 0.1624, 0.0747], ["Zn", "4e", 0.2582, 0.0975, 0.7702], ["Zn", "4e", 0.386, 0.1351, 0.0762], ["Se", "4e", 0.118, 0.6275, 0.4064], ["Se", "4e", 0.2444, 0.5364, 0.7277], ["Se", "4e", 0.2575, -0.0024, 0.547], ["Se", "4e", 0.3818, 0.671, 0.406], ["O", "4e", 0.0123, 0.7313, 0.3705], ["O", "4e", 0.0818, 0.0848, 0.9447], ["O", "4e", 0.1448, 0.0741, 0.5622], ["O", "4e", 0.156, 0.5766, 0.2995], ["O", "4e", 0.1784, 0.5558, 0.6244], ["O", "4e", 0.1946, 0.1599, 0.2738], ["O", "4e", 0.3125, 0.1864, 0.5005], ["O", "4e", 0.3083, 0.5107, 0.1575], ["O", "4e", 0.3526, 0.0474, 0.2002], ["O", "4e", 0.3746, 0.0415, 0.8508], ["O", "4e", 0.4009, 0.613, 0.5199], ["O", "4e", 0.4907, 0.7542, 0.3798]], "relaxed_in": "revPBE+D3", "starting_structure": "a measured one from the Crystallography Open Database", "before_relaxation": {"space_group": "P2_1/c", "cell": {"a": 14.063, "b": 7.103, "c": 14.608, "beta": 94.31}, "sites": [["Rb", "4e", 0.0001, 0.1315, 0.339], ["Rb", "4e", 0.4964, 0.6597, 0.1673], ["Zn", "4e", 0.1052, 0.1591, 0.0758], ["Zn", "4e", 0.2582, 0.101, 0.7702], ["Zn", "4e", 0.3867, 0.1257, 0.0782], ["Se", "4e", 0.1187, 0.6181, 0.4045], ["Se", "4e", 0.2446, 0.5437, 0.7274], ["Se", "4e", 0.2556, 0.0068, 0.552], ["Se", "4e", 0.383, 0.6713, 0.4061], ["O", "4e", 0.016, 0.7262, 0.3717], ["O", "4e", 0.0794, 0.0836, 0.9475], ["O", "4e", 0.145, 0.0764, 0.5702], ["O", "4e", 0.1504, 0.5539, 0.3008], ["O", "4e", 0.1774, 0.5582, 0.6274], ["O", "4e", 0.2006, 0.15, 0.2735], ["O", "4e", 0.3058, 0.1983, 0.5095], ["O", "4e", 0.308, 0.5044, 0.1594], ["O", "4e", 0.3518, 0.0324, 0.1998], ["O", "4e", 0.3717, 0.0399, 0.8534], ["O", "4e", 0.4045, 0.6162, 0.5178], ["O", "4e", 0.4908, 0.7456, 0.3788]]}}, "values": {"volume_Å3_per_atom": 17.71, "density_g_per_cm3": 3.91, "formation_energy_eV_per_atom": -1.159, "band_gap_eV": 4.19, "least_direct_gap_eV": 4.2, "magnetic_order": "none"}, "measured": ["The calculation began from the structure of COD 1560652 (Lü et al., Journal of Solid State Chemistry, 2016, doi:10.1016/j.jssc.2016.09.031)."], "notes_on_the_results": {"notes": ["Relaxed Rb₂Zn₃(SeO₃)₄: space group P2_1/c, 84 atoms in the primitive cell, 17.71 Å³ per atom, 3.91 g/cm³", "Neighbours: Rb1 has 7 O at 2.77 to 3.42 Å [1 more O at 3.77 Å]. Rb2 has 9 O at 2.84 to 3.74 Å [2 more O at 4.19 to 4.24 Å]. Zn1, Zn2 and Zn3 have 4 O at 1.95 to 2.02 Å [ZnO₄, with angles of 92 to 132°]. Se1, Se2, Se3 and Se4 have 3 O at 1.71 to 1.73 Å [SeO₃ trigonal pyramid]. O1 and O12 have 1 Se at 1.73 Å, 1 Zn at 2.01 to 2.02 Å (Se–O–Zn 122 to 124°) and 2 Rb at 2.92 to 3.22 Å. O2, O3, O4, O6, O8, O10 and O11 have 1 Se at 1.71 to 1.73 Å, 1 Zn at 1.97 to 2.01 Å (Se–O–Zn 118 to 127°) and 1 Rb at 2.77 to 3.04 Å. O5 and O7 have 1 Se at 1.73 Å, 1 Zn at 1.95 to 1.97 Å (Se–O–Zn 119 to 122°) and 1 Rb at 3.42 to 3.74 Å. O9 has 1 Se at 1.72 Å, 1 Zn at 2.00 Å (Se–O–Zn 126°) and 2 Rb at 2.93 and 3.53 Å. The shortest Rb–Se distance is 3.85 Å, Zn–Zn 3.85 Å and Rb–Zn 3.93 Å.", "DFT ends in this structure both from the starting structure and from a learned potential's guess.", "Formation energy: −1.159 eV per atom, from bcc Rb (space group Im-3m), hcp Zn (space group P6_3/mmc), trigonal Se (space group P3_121) and O₂ molecules.", "Magnetism: no moments survive from a start with parallel spins.", "Band gap (revPBE+D3): 4.19 eV, indirect, from Γ to a point near k = (0.26, 0.03, −0.39). At their nearest, the two edges' k-points lie 0.20 Å⁻¹ apart. The least direct gap is 4.20 eV, at Γ. Here k is in the reciprocal axes of the conventional cell."]}, "run_times": {"this_calculation": ["The learned potential PET-MAD, first guess at the structure, which DFT may not use (84 atoms): 20 s on 4 vCPUs (Intel Xeon).", "revPBE+D3 single point, 3 runs (84 atoms): from 51 s (8 k-points, spin-polarised) to 63 s (36 k-points) on 16 vCPUs, summing to 2.8 min.", "revPBE+D3 relaxation, 2 runs (84 atoms): 24 s (4 k-points, 7 steps) and 2.2 min (8 k-points, 8 steps) on 16 vCPUs.", "revPBE+D3 single point with band energies, 3 runs (84 atoms, 8 k-points): from 54 s (bands at 17 k-points) to 59 s (bands at 38 k-points) on 16 vCPUs, summing to 2.9 min.", "s-dftd3, D3 dispersion energies at several volumes (84 atoms): 1 s on 4 vCPUs (Intel Xeon).", "Together these used 2.2 vCPU-hours."]}}